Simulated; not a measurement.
{"formula": "TiO2", "space_group": "P2_1/c", "property": "point defect", "of": {"defect": "Nb on Ti's site"}, "method": {"name": "r²SCAN supercell at one k-point, searched from several starting structures in PBEsol, relaxed in VASP, given its energies by single points in our DFT code, corrected for its size, and set against HSE06's band edges", "program": "VASP 6.6.1 for the supercells' structures, with our DFT code for their energies, our DFT code for the band edges and the permittivity, and pydefect 0.10.1 for the correction", "known_error": "Twenty donors' levels were 0.15 eV from measured ones on average, but the seven deeper than 0.1 eV were 0.4 off and the worst 1.4; formation energies were 0.5 eV off for Schottky and Frenkel pairs, nearly all in halides, and a like calculation of neutral oxygen vacancies was 0.8 eV off. All those tests but the oxygen vacancies' had VASP's energies for the supercells, and not our DFT code's. The cells weren't relaxed again in our DFT code, which would usually change the energies only slightly."}, "notes": ["Charges from +1 to −1 were calculated, in a supercell of 96 atoms whose images lie 10.1 Å apart. There, at one mean-value k-point, away from Γ, VASP relaxed ten defect structures with PBEsol, and then, with r²SCAN, the best at each charge that the defect held. A relaxation stops, often at its first step in the second functional, once it is predicted to gain under 4 meV more in the first or 8 meV in the second, and that gain is counted. One that runs out of steps may have up to 50 meV left. The size correction (after Kumagai and Oba) uses a static permittivity of 21 to 30 by axis.", "Only the nearest neighbours are listed, so longer bonds may be left out. In such a compound of Ti, HSE06's gap may be too wide as well as too narrow, and the levels' depths err with it. The edges' error also passes into the formation energies of charged states, and of those with a shallow or localised carrier.", "The remaining notes are on the crystal's structure and ground state.", "The gap in r²SCAN is typically 20 to 30% too narrow, by our tests."], "caution": "Some of these results are doubtful; see the notes after them.", "structure": {"cell": {"a": 4.804, "b": 4.866, "c": 5.04, "beta": 99.87}, "sites": [["Ti", "4e", 0.223, 0.0545, 0.2855], ["O", "4e", 0.0537, 0.742, 0.5366], ["O", "4e", 0.4365, 0.1777, 0.6477]], "relaxed_in": "r²SCAN", "starting_structure": "a calculated one from the Materials Project"}, "values": {"host_band_gap_eV": 3.84, "stable_charges": [1, 0], "further_charges_may_be_stable": true, "transition_levels": [{"charges": "+1/0", "above_valence_band_eV": null, "below_conduction_band_eV": null}], "formation_energy_with_fermi_level_at_valence_band_top_eV": {"+1": -3.02, "0": null}, "formation_energy_with_fermi_level_in_mid_gap_eV": -1.1, "growth_for_these_energies": {"favours_the_defect": "most", "chemical_potentials_from_elements_at_0_K_eV": {"Nb": -2.62, "Ti": -3.85}, "in_equilibrium_with": ["solid Ti₉O₁₇ from the Materials Project", "solid TiNb₂O₇ from the Materials Project"]}, "unpaired_electrons": {"+1": 0, "0": 1}}, "ground_state": {"method": "r²SCAN", "program": "our DFT code", "energy_above_hull_meV_per_atom": 41, "magnetic_order": "none"}, "notes_on_the_results": {"notes": ["Aligned by the mean electrostatic potential, HSE06's valence-band top lies 0.60 eV below r²SCAN's, and its conduction-band bottom 0.56 eV above r²SCAN's, whose gap is 2.68 eV with the supercell's settings. Unless it is said below, a deep level stays put while those edges move, so its depth changes by that edge's shift.", "The formation energies and levels are from single points in our DFT code with r²SCAN, at the same k-point, on the structures that VASP relaxed: the perfect cell's and the defect's at a charge of +1, and also as the trapped electron distorts it. The elements' energies are our DFT code's too, as the chemical potentials are. The structures, the spins, the orbitals that decide which states count and the relaxation that follows a capture are VASP's. So are r²SCAN's own gap and band edges above.", "It isn't known whether the defect can turn negative.", "At a charge of +1, it has 7 O at 1.92 to 2.18 Å, where Ti had 7 O at 1.86 to 2.22 Å. At a charge of 0 the defect has the localised electron. 37% of its orbital is on one Nb, with 16% in all on two Ti nearby. The Nb's 7 bonds to O, of 1.92 to 2.18 Å, change by between −0.02 and +0.07 Å.", "Lower forms of this crystal don't count as competing phases. So where a listed phase is only such a form with defects in it, as judged by its atoms' distances to their neighbours, its energy is raised by this crystal's height above that form.", "The following capture's numbers are only for information, and aren't settled, since the energy of one of its two charges isn't. At a charge of 0 the defect can capture a hole from the valence-band top, which frees 3.67 eV. The atoms then move, by 0.9 amu^½ Å in mass-weighted distance, and give 0.45 eV to phonons, so the emission peaks at 3.22 eV. Of that relaxation, 0.21 eV is the correction for the cell's size, mostly for the ions' polarisation beyond it. The motion and its forces are only those within the cell. By the forces that set off that motion, the phonons' mean energy is 78 meV, and so the Huang–Rhys factor is 5.8. That makes the band 0.44 eV wide at half its height in the cold, and 0.46 eV at 300 K. The two states' parabolas cross 5.7 eV up, which is the classical barrier to capture without light. Any error in HSE06's gap passes into these energies.", "Where Nb has a partly filled d or f shell, its levels are less sure, since r²SCAN misplaces such a shell. At a charge of −1 the extra electrons spread widely from each of the search's usual starting structures that settled in PBEsol, whose conduction band lies too low. So four distorted starting structures were relaxed again at a k-point where that band lies 0.09 eV higher. None gave a settled structure with those electrons localised in the gap. A DX centre isn't ruled out.", "At a charge of 0 the electron is loosely trapped. In our tests such ones came out up to 1.1 eV deeper than in HSE06, so that charge's energy and levels aren't settled.", "These numbers aren't settled, and are only for information. With the Fermi level at the valence-band top, the formation energy came out at 0.65 eV at a charge of 0. A localised carrier's energy is from an orbital of the distorted cell without it, and moves with its band edge from r²SCAN to HSE06. Counted from the valence-band top, the runs put the level (+1/0) at 3.67 eV.", "O₂ is taken as no richer than at 1000 K and 1 bar, and all else is at 0 K. With the Fermi level less than 3.02 eV above the valence-band top its energy is below zero, so it would form until it had pushed the Fermi level back.", "The remaining notes are on the crystal's structure and ground state.", "The crystal lies 41 meV per atom above another structure of this formula, a measured one (COD 7206075) in space group I4_1/amd.", "Another structure of this formula, a measured one (COD 9001681) in space group P4_2/mnm, lies 27 meV per atom below the crystal."]}, "run_times": {"this_property": ["Our DFT code, r²SCAN single point (12 atoms, 90 k-points): 7 s on 4 vCPUs (AMD EPYC).", "Our DFT code, HSE06 single point with band energies (12 atoms, 90 k-points, bands at 5 k-points): 59 s on 16 vCPUs (AMD EPYC).", "Our DFT code, r²SCAN single point with band energies (12 atoms, 160 k-points, bands at 4 k-points): 10 s on 4 vCPUs (AMD EPYC).", "Our DFT code, r²SCAN DFPT Γ-point phonons, permittivity and Born charges with their ground state (12 atoms, 126 k-points, further k-points of its own for the field's response): 22 s on 16 vCPUs (AMD EPYC).", "pydefect, finite-size charge corrections, 18 runs: 2 to 5 s each on 4 vCPUs (AMD EPYC), summing to 50 s.", "Our DFT code, r²SCAN single point, 3 runs (96 atoms, 1 k-point): from 30 s (charged cell) to 1.7 min on 4 vCPUs (Intel Xeon), summing to 3.3 min.", "Our DFT code, r²SCAN single point with band energies (12 atoms, 160 k-points, bands at 18 k-points): 14 s on 4 vCPUs (Intel Xeon).", "Its runs, timed or not, include those on the perfect crystal, and any on an element, but not those behind its hull of competing phases."]}}